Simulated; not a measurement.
{"formula": "Ta5Mo4Ir", "space_group": "P4/mmm", "property": "Bader charges", "method": {"name": "r²SCAN, with Bader's analysis of the density", "program": "our DFT code", "known_error": "In our tests on over 100 crystals, our DFT code's and VASP's mean charges of an element differed by 0.01 e in the median, and by about 0.3 e at most, in perchlorates, where our DFT code's match a calculation with all the electrons."}, "notes": ["Sites are numbered by element in the order of the structure's list, and are given only where an element's atoms differ by 0.05 e or more.", "A Bader charge is not an oxidation state: in a salt it's usually smaller, and in an alloy it also counts how the atoms share the space.", "Our own script averages the atoms' charges, and gives any maximum of the density on a bond between two like atoms of a non-metal or metalloid to those atoms.", "Electrons between the atoms, as in an electride, count as an atom's unless the density has a maximum there.", "The values leave out spin–orbit coupling."], "structure": {"cell": {"a": 3.224, "c": 15.937}, "sites": [["Ta", "1a", 0, 0, 0], ["Ta", "2g", 0, 0, 0.2018], ["Ta", "2g", 0, 0, 0.3994], ["Mo", "2h", 0.5, 0.5, 0.1005], ["Mo", "2h", 0.5, 0.5, 0.3034], ["Ir", "1d", 0.5, 0.5, 0.5]], "relaxed_in": "r²SCAN", "starting_structure": "a calculated one from the Alexandria database"}, "values": {"mean_charges_e": {"Ta": 0.76, "Mo": -0.56, "Ir": -1.58}, "charges_of_unlike_sites_e": {"Ta1": 0.56, "Ta2": 0.61, "Ta3": 1.01}, "mean_basin_volumes_Å3": {"Ta": 14.9, "Mo": 17.6, "Ir": 20.6}}, "ground_state": {"method": "r²SCAN", "program": "our DFT code", "energy_above_hull_meV_per_atom": 58, "magnetic_order": "none"}, "run_times": {"this_property": ["Our DFT code, r²SCAN single point with Bader charges (10 atoms, 512 k-points): 42 s on 4 vCPUs (AMD EPYC)."]}}